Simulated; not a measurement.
{"formula": "KGaH3BP2O10", "space_group": "C2/c", "property": "electronic permittivity and Born charges", "method": {"name": "HSE06 perturbation theory, with the ions held, on the structure from r²SCAN", "program": "dft", "known_error": "In our tests of HSE06 on 19 crystals without moments, the electronic permittivity was typically 2% from the measured one, and at worst 35% too low, but no tested crystal was molecular or hydrogen-bonded."}, "notes": ["The indices and the reflectance, at normal incidence, hold well below the gap and above the vibrations, and the polarisability is by Clausius and Mossotti's relation. A single permittivity is a mean over directions, and the single index and the reflectance follow from the mean electronic permittivity. The principal indices are listed lowest first, and the birefringence is their spread.", "Tensors have x along a and y in the plane of a and b, and a Born tensor is that of the atom at its site's listed position, with a row for each direction of the field. An element's sites are numbered in the structure's order.", "The remaining notes are on the crystal's structure and ground state.", "The gap in r²SCAN is typically 20 to 30% too narrow, by our tests."], "caution": "Some of these results are doubtful; see the notes after them.", "values": {"electronic_permittivity": 2.54, "refractive_index": 1.59, "principal_refractive_indices": [1.573, 1.592, 1.614], "birefringence": 0.042, "reflectance_below_the_gap": 0.052, "electronic_polarisability_Å3_per_formula_unit": 14.9, "electronic_permittivity_tensor": [[2.57, 0, -0.06], [0, 2.53, 0], [-0.06, 0, 2.51]], "born_charges_e": [{"site": "K", "mean": 1.22, "tensor": [[1.32, 0, 0.06], [0, 1.19, 0], [0.04, 0, 1.14]]}, {"site": "Ga", "mean": 3.39, "tensor": [[2.97, -0.46, -0.28], [0.21, 3.52, -0.14], [-0.06, 0.02, 3.7]]}, {"site": "H1", "mean": 1.09, "tensor": [[1.53, 0.55, -0.73], [1.01, 0.71, -0.58], [-1.23, -0.48, 1.04]]}, {"site": "H2", "mean": 0.54, "tensor": [[0.72, 0.16, -0.05], [0.15, 0.48, -0.01], [-0.03, -0.01, 0.43]]}, {"site": "B", "mean": 2.54, "tensor": [[2.84, 0, 0.27], [0, 2.41, 0], [0.33, 0, 2.37]]}, {"site": "P", "mean": 3.56, "tensor": [[3.4, -0.14, -0.16], [-0.35, 3.73, 0.12], [-0.17, 0.02, 3.53]]}, {"site": "O1", "mean": -1.4, "tensor": [[-1.36, 0.16, -0.2], [0.06, -1.25, 0.48], [-0.2, 0.48, -1.59]]}, {"site": "O2", "mean": -1.69, "tensor": [[-2.61, 0.53, -0.4], [0.55, -1.36, 0.03], [-0.47, 0.06, -1.09]]}, {"site": "O3", "mean": -1.68, "tensor": [[-1.29, -0.03, 0.13], [-0.13, -2.3, 0.62], [0.12, 0.6, -1.46]]}, {"site": "O4", "mean": -1.75, "tensor": [[-1.66, -0.14, 0.34], [-0.34, -1.76, 0.72], [0.59, 0.72, -1.82]]}, {"site": "O5", "mean": -1.71, "tensor": [[-1.53, 0.2, 0.68], [0.18, -1.47, -0.49], [0.62, -0.44, -2.13]]}]}, "structure": {"cell": {"a": 10.845, "b": 8.169, "c": 9.292, "beta": 116.41}, "sites": [["K", "4e", 0, 0.1313, 0.25], ["Ga", "4c", 0.25, 0.25, 0], ["H", "4d", 0.25, 0.25, 0.5], ["H", "8f", -0.0055, 0.3064, 0.9235], ["B", "4e", 0, 0.5432, 0.25], ["P", "8f", 0.2356, 0.0659, 0.6862], ["O", "8f", 0.063, 0.3559, 0.8966], ["O", "8f", 0.1044, 0.4357, 0.2424], ["O", "8f", 0.1778, 0.0987, 0.1053], ["O", "8f", 0.1812, 0.2085, 0.5651], ["O", "8f", 0.1938, 0.0948, 0.82]], "relaxed_in": "r²SCAN", "starting_structure": "a measured one from the Crystallography Open Database"}, "ground_state": {"method": "r²SCAN", "program": "dft", "energy_above_hull_meV_per_atom": 0, "magnetic_order": "none"}, "notes_on_the_results": {"notes": ["The structure's stability wasn't tested in HSE06. In r²SCAN a vibration at Γ is imaginary, at 480i cm⁻¹."]}, "run_times": {"this_property": ["HSE06 single point (36 atoms, 9 k-points): 9 s on 16 vCPUs (AMD EPYC).", "HSE06 DFPT permittivity and Born charges with their ground state (36 atoms, 9 k-points, further k-points of its own for the field's response): 2.7 min on 16 vCPUs (Intel Xeon).", "Together these used 46 vCPU-minutes."]}}